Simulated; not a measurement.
{"formula": "Ti2Ta4W3", "space_group": "P-3m1", "property": "plasma frequency and Fermi velocity", "method": {"name": "r²SCAN", "program": "The DFT code and BoltzTraP2 26.3.1", "known_error": "In our tests on 28 metals, its plasma frequencies missed the measured ones by 13% in the median and were mostly too high, most of all in the magnets Fe and FeSn, at 1.7 and 2.6 times the measured."}, "notes": ["BoltzTraP2 interpolated the bands from 8865 irreducible k-points. The sums over the Fermi surface are at 300 K, without spin–orbit coupling. The plasma frequency is Drude's, unscreened. All electrons are taken to have one mean free path λ, which isn't calculated. Correlations that make electrons heavier are left out.", "These are the figures of the magnetic order that is given, and can change much with that order."], "caution": "The crystal's structure or ground state is in some doubt; see the notes after the results.", "values": {"plasma_frequency_eV": 4.81, "rms_fermi_velocity_1e5_m_per_s": 4.11, "resistivity_times_mean_free_path_1e-16_ohm_m2": 9.66, "lowest_plasma_frequency_eV": 4.56, "highest_plasma_frequency_eV": 4.93, "resistivity_times_mean_free_path_along_best_axis_1e-16_ohm_m2": 9.13, "resistivity_times_mean_free_path_along_worst_axis_1e-16_ohm_m2": 10.9}, "structure": {"cell": {"a": 4.554, "c": 8.475}, "sites": [["Ti", "2d", "1/3", "2/3", 0.2291], ["Ta", "2c", 0, 0, 0.3323], ["Ta", "2d", "1/3", "2/3", 0.8891], ["W", "1a", 0, 0, 0], ["W", "2d", "1/3", "2/3", 0.5564]], "relaxed_in": "r²SCAN", "starting_structure": "a calculated one from the Alexandria database"}, "ground_state": {"method": "r²SCAN", "program": "dft", "energy_above_hull_meV_per_atom": 47, "magnetic_order": "antiferromagnetic"}, "notes_on_the_results": {"notes": ["The plasma frequency is 4.93 eV in the ab plane and 4.56 along c, with a root mean square of 4.81. On their own k-mesh, these sums have 0.89 states per eV and atom at the Fermi level.", "The resistivity times λ is 9.13 × 10⁻¹⁶ Ω m² in the ab plane and 10.9 along c, with a harmonic mean of 9.66.", "The remaining notes are on the crystal's structure and ground state.", "DFT often gives a metal weak moments that the real one lacks, so this one's may not be real."]}, "run_times": {"this_property": ["r²SCAN single point with band energies, 27 runs (9 atoms, 726 k-points, spin-polarised): from 19 s (bands at 69 k-points) to 84 s (bands at 738 k-points) on 16 vCPUs (AMD EPYC), summing to 22 min.", "BoltzTraP2, band interpolation and Boltzmann transport, 4 runs (9 atoms, 18 bands): from 7 s (69 irreducible k-points) to 23 s (1,106 irreducible k-points) on 4 vCPUs (AMD EPYC), summing to 52 s.", "BoltzTraP2, band interpolation and Boltzmann transport, 2 runs (9 atoms, 18 bands): 67 s (3,178 irreducible k-points) and 6.2 min (8,865 irreducible k-points) on 32 vCPUs (AMD EPYC).", "Together these used 9.9 vCPU-hours."]}}